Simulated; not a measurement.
{"formula": "NaNi2Mo2O10H3", "space_group": "C2/m", "property": "Bader charges", "method": {"name": "r²SCAN+U (U = 2.4 eV on Ni and 2.7 eV on Mo), with Bader's analysis of the density", "program": "our DFT code", "known_error": "In our tests on over 100 crystals, our DFT code's and VASP's mean charges of an element differed by 0.01 e in the median, and by about 0.3 e at most, in perchlorates, where our DFT code's match a calculation with all the electrons."}, "notes": ["Sites are numbered by element in the order of the structure's list, and are given only where an element's atoms differ by 0.05 e or more.", "A Bader charge is not an oxidation state: in a salt it's usually smaller, and in an alloy it also counts how the atoms share the space.", "Our own script averages the atoms' charges, and gives any maximum of the density on a bond between two like atoms of a non-metal or metalloid to those atoms.", "The remaining notes are on the crystal's structure and ground state.", "In our tests on oxides of divalent Mn or Ni, the gap in r²SCAN with a U was mostly too narrow, by up to 1.8 eV.", "r²SCAN+U can choose the wrong magnetic order, or give one to a crystal that really has none."], "structure": {"cell": {"a": 9.269, "b": 6.257, "c": 7.585, "beta": 115.86}, "sites": [["Na", "2a", 0, 0, 0], ["Ni", "4f", 0.25, 0.25, 0.5], ["Mo", "4i", 0.4216, 0, 0.2169], ["O", "4i", 0.1457, 0, 0.5803], ["O", "4i", 0.2638, 0, 0.9844], ["O", "4i", 0.3324, 0, 0.3889], ["O", "8j", 0.0416, 0.271, 0.2437], ["H", "2c", 0, 0, 0.5], ["H", "4i", 0.1801, 0, 0.7219]], "relaxed_in": "r²SCAN+U (U = 2.4 eV on Ni and 2.7 eV on Mo)", "starting_structure": "a calculated one from the Materials Project"}, "values": {"mean_charges_e": {"Na": 0.9, "Ni": 1.39, "Mo": 2.76, "O": -1.11, "H": 0.64}, "charges_of_unlike_sites_e": {"O1": -1.26, "O2": -1.01, "O3": -1.16, "O4": -1.06}, "mean_basin_volumes_Å3": {"Na": 8.6, "Ni": 8.9, "Mo": 10.5, "O": 14.6, "H": 1.5}}, "ground_state": {"method": "r²SCAN+U", "program": "our DFT code", "energy_above_hull_meV_per_atom": 0, "magnetic_order": "antiferromagnetic"}, "run_times": {"this_property": ["Our DFT code, r²SCAN+U single point with Bader charges (36 atoms, 96 k-points, spin-polarised): 42 s on 16 vCPUs (AMD EPYC)."]}}